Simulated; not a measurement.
{"material": "amorphous As₃₉Ge₂₆S₃₅", "nominal_atomic_percent": {"As": 39.0, "Ge": 26.0, "S": 35.0}, "how_its_cells_were_made": "A learned potential (a NEP) cooled 6 melts of about 100 atoms (starting temperature 1200 K) at 0.7 K/ps, under 0.3 GPa, and another, PET-MAD, annealed them. VASP, in r²SCAN+rVV10 without spin, then relaxed each glass's atoms and volume at 0 K. The melts were cooled under a load, which was chosen to bring six trial glasses near their measured densities. So fast a quench leaves more disorder than a real glass has, and the composition may really crystallise or unmix.", "cell": "Number 3 of 6. One cell's values scatter about the glass's.", "atoms_in_the_cell": {"As": 38, "Ge": 25, "S": 34}, "structure": {"method": "A learned potential's quench, last relaxed in r²SCAN+rVV10 by our DFT code.", "cubic_cell_side_angstrom": 13.435, "positions_angstrom": {"As": [[1.18, 6.75, 10.33], [6.05, 1.03, 12.73], [10.18, 3.94, 1.38], [11.52, 0.27, 10.86], [8.16, 2.29, 12.72], [7.11, 12.44, 0.18], [7.11, 12.24, 3.54], [10.41, 10.8, 0.02], [10.79, 13.27, 13.21], [10.31, 10.88, 8.31], [8.65, 5.99, 7.16], [4.48, 6.64, 11.08], [0.38, 1.25, 10.91], [6.73, 4.21, 13.33], [6.05, 1.33, 6.69], [5.31, 10.85, 0.77], [2.47, 6.27, 12.46], [9.01, 9.16, 4.95], [6.78, 2.43, 2.97], [0.52, 4.54, 9.39], [10.35, 4.48, 10.85], [3.21, 6.4, 8.94], [11.6, 4.91, 8.75], [10.88, 11.89, 6.09], [5.86, 0.83, 9.16], [9.98, 2.13, 10.02], [11.6, 2.49, 8.13], [8.46, 11.47, 5.68], [4.65, 12.39, 3.58], [13.35, 3.56, 11.53], [4.23, 9.73, 12.23], [5.23, 2.61, 1.06], [7.84, 10.96, 8.01], [11.36, 9.96, 4.57], [8.06, 13.13, 9.26], [4.33, 3.15, 6.75], [5.73, 10.16, 10.37], [8.83, 1.92, 1.66]], "Ge": [[7.46, 11.66, 11.28], [10.08, 8.37, 8.07], [9.59, 8.01, 11.42], [10.2, 5.42, 3.35], [12.77, 10.05, 13.11], [7.29, 9.78, 3.21], [1.7, 8.97, 6.98], [5.38, 4.39, 11.25], [10.22, 3.16, 6.21], [11.79, 6.45, 0.54], [2.18, 3.86, 12.31], [12.14, 8.7, 6.66], [12.03, 1.84, 3.69], [8.4, 5.4, 9.59], [1.15, 0.85, 13.22], [4.73, 12.08, 9.15], [1.92, 1.11, 4.34], [4.4, 13.09, 5.95], [3.93, 9.99, 3.96], [5.52, 5.17, 5.78], [6.48, 4.85, 3.51], [12.9, 13.02, 1.06], [2.48, 11.42, 11.66], [1.76, 4.7, 5.1], [3.36, 6.65, 3.11]], "S": [[7.66, 7.3, 10.63], [13.39, 7.97, 13.24], [11.49, 7.13, 2.82], [2.14, 10.3, 5.25], [9.79, 7.66, 0.11], [0.11, 2.4, 5.2], [8.17, 6.33, 3.47], [0.44, 7.2, 6.45], [6.64, 3.98, 9.46], [1.94, 2.67, 0.79], [3.46, 8.6, 8.31], [9.99, 1.64, 4.58], [1.52, 5.47, 2.89], [6.51, 6.73, 7.07], [11.29, 7.83, 10.05], [9.51, 10.45, 11.37], [4.99, 11.26, 7.08], [3.59, 3.0, 4.58], [11.27, 4.92, 5.28], [5.76, 8.9, 4.63], [2.33, 0.27, 6.46], [0.02, 10.21, 7.78], [2.96, 12.96, 13.2], [12.47, 13.16, 3.24], [0.25, 10.96, 1.46], [2.56, 12.21, 9.57], [8.11, 3.73, 6.59], [12.2, 3.04, 1.81], [3.65, 6.5, 5.36], [5.13, 5.88, 1.99], [6.88, 9.21, 1.06], [0.28, 11.0, 11.3], [3.05, 8.73, 2.28], [3.7, 2.89, 10.96]]}}, "density": {"method": "The volume that VASP's r²SCAN+rVV10 gave after the learned potential's quench.", "known_error": "It was about 4% under the measured density in 32 chalcogenide glasses and films.", "g_per_cm3": 3.94}, "thermal_conductivity": {"method": "Calculated by the harmonic theory of Allen and Feldman, in r²SCAN+rVV10 without spin, by our plane-wave PAW DFT code. That relaxed the cell's atoms again at its volume, to 0.003 eV/Å, and found its force constants by perturbation theory, at 300 eV and Γ. They were interpolated to 4×4×4 wavevectors, with the long-ranged forces of the Born charges. A mode's diffusivity sums its couplings to the others by the heat flux, and we gave that sum's delta function a Gaussian's standard deviation of 0.58 meV, which is four spacings of the lower half of the modes. The modes have Bose–Einstein statistics, and the structure is frozen at every temperature. Anharmonicity, the long free paths of sound waves, any electrons' heat and a film's interfaces are left out.", "known_error": "It usually reads low, and it failed its check on changes. For about 35 chalcogenide glasses and films at room temperature, it gave a median of about 0.75 of the measured value, and 0.6 to 1.15 for eight in ten. Most bulk selenides read about 0.7, as did Ge₂Sb₂Te₅, the best-measured film, while one laboratory's films and two Te-rich glasses mostly read high. It followed the changes among bulk Ge–Ga–Se glasses, but among like tellurides it did worse than assuming none. Other temperatures are unchecked, and many such glasses soften or crystallise below 600 K.", "at_300_k_w_per_m_k": 0.204, "along_x_y_and_z_at_300_k_w_per_m_k": [0.218, 0.204, 0.191], "by_temperature_w_per_m_k": {"100 K": 0.173, "150 K": 0.19, "200 K": 0.198, "250 K": 0.202, "300 K": 0.204, "400 K": 0.207, "500 K": 0.208, "600 K": 0.209}}, "dielectric_response": {"method": "Perturbation theory in r²SCAN+rVV10 by our DFT code, on one shifted k-point, with the ions' part from the harmonic modes at Γ. One soft mode can dominate that part in a cell.", "known_error": "These weren't checked against measurements, and defect levels in a quenched cell's gap can inflate them. In 99 chalcogenide cells the electronic constant was a median 6% above that of a method in VASP, and the static one 9%. In this cell, the program warned that the k-points may be too few for this response.", "electronic_dielectric_constant": 9.02, "static_dielectric_constant": 12.1, "mean_born_charges_e": {"As": 0.09, "Ge": 2.34, "S": -1.82}}, "run_times": ["r²SCAN+rVV10 relaxation, perturbation theory with a field and Allen–Feldman sums in our DFT code (97 atoms): 714 s on 16 vCPUs (AMD EPYC)."]}